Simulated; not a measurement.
{"formula": "Ba2VS4", "space_group": "P2_1/m", "property": "surface energy and band edges", "of": {"face": "(0 0 1)", "termination": "Ba, with S at 0.51 Å beneath it as cut"}, "method": {"name": "r²SCAN+rVV10 on a slab, with HSE06 for the band edges that are marked so", "program": "dft", "known_error": "Magnets with a gap are untested, and on ten faces of other crystals ionisation energies were on average 0.8 eV too low in r²SCAN and 0.4 eV off in HSE06, and up to 1.7 and 1.1 too low."}, "notes": ["The slab was started in the crystal's magnetic order, and no other was tried at the face.", "The band edges given are the crystal's own.", "The surface stress is rough: in our test on one face of a metal, it went from 0.8 to 1.9 N/m with the mesh and the thickness.", "The moments are sizes, for each element's outermost atoms, however deep those lie. Each is within a sphere whose radius is about 0.4 of its atom's shortest bond, so a change in that bond at the face changes the value by that alone.", "The cut breaks 13.5 Ba–S (3.18 to 3.27 Å) bonds per nm², for the two new faces together.", "The slab's atoms weren't shaken in DFT, so any distortion that orders the orbitals at the face may have been missed. In our tests with a U on six faces whose ions have a choice of orbitals, shaking lowered two surface energies, by 12 and 23%.", "The slab is bare and stoichiometric. A learned potential (PET-OMat) chose its cut and starting positions, from which r²SCAN+rVV10 relaxed it, with its middle held. A reconstruction may have been missed.", "The remaining notes are on the crystal's structure and ground state.", "r²SCAN+rVV10 can choose the wrong magnetic order, or give one to a crystal that really has none."], "caution": "Some of these results are doubtful; see the notes after them.", "values": {"surface_energy_J_per_m2": 0.54, "ionisation_energy_eV": 2.89, "electron_affinity_eV": 2.66, "ionisation_energy_hse06_eV": 4.29, "electron_affinity_hse06_eV": 2.84, "work_function_eV": 2.77, "gap_at_face_eV": 0.0, "tensile_surface_stress_averaged_over_directions_N_per_m": 0.6, "outer_atoms_move_out_from_slab_middle_A": {"Ba": -0.35}, "moment_within_spheres_of_topmost_atoms_μB": {"V": 0.67}, "their_moment_within_spheres_in_the_crystal_μB": {"V": 0.85}}, "structure": {"cell": {"a": 6.695, "b": 6.661, "c": 8.994, "beta": 109.62}, "sites": [["Ba", "2e", 0.194, 0.25, 0.4167], ["Ba", "2e", 0.2929, 0.25, 0.9631], ["V", "2e", 0.704, 0.25, 0.7858], ["S", "2e", 0.858, 0.25, 0.0465], ["S", "2e", 0.9176, 0.25, 0.6438], ["S", "4f", 0.4866, 0.5044, 0.7211]], "relaxed_in": "r²SCAN+rVV10", "starting_structure": "a calculated one from the Alexandria database", "slab": {"atoms": 84, "thickness_A": 25.4, "surface_cell": {"a": 6.69, "b": 13.32, "gamma": 90.3}}}, "ground_state": {"method": "r²SCAN+rVV10", "program": "dft", "energy_above_hull_meV_per_atom": 17, "magnetic_order": "ferromagnetic", "kind_of_order_is_decided_in_this_method": false}, "notes_on_the_results": {"notes": ["The slab has no gap. That may be because its faces have states of their own, but also because its d or f electrons have filled other orbitals than in the crystal, so all its values are doubtful.", "HSE06 was run on a mesh that is coarse for a slab with no gap, so its band edges are less sure.", "HSE06 changes the step in potential across the face by 0.5 eV, far more than usual, so its band edges are less sure.", "The remaining notes are on the crystal's structure and ground state.", "The magnetic order is undecided, since an order that lay near or below parallel spins in rougher runs has no final run on this structure.", "A distortion to a lower symmetry strains the crystal by up to 0.3% and shifts atoms by up to 0.02 Å, which is averaged out in the structure that is given.", "Calculated moments can open a gap as narrow as this crystal's in one that is really a metal, as r²SCAN's do in TaSe₂, though a real gap may also be wider."]}, "run_times": {"this_property": ["The learned potential PET-OMat, first guess at the structure, which DFT may not use (28 atoms): 11 s on 4 vCPUs (AMD EPYC).", "The learned potential PET-OMat, screening and relaxations of candidate slabs, 4 runs: from 48 s (at most 96 atoms, 1 face) to 6.2 min (at most 96 atoms, 12 faces) on 16 vCPUs, summing to 11 min.", "r²SCAN+rVV10 relaxation in a fixed cell, 7 runs (spin-polarised, cell with vacuum): from 95 s (56 atoms, 8 k-points, 5 steps) to 9.9 min (56 atoms, 8 k-points, 8 steps) on 16 vCPUs, summing to 30 min.", "r²SCAN+rVV10 single point, 12 runs (spin-polarised): from 31 s (56 atoms, 3 k-points, cell with vacuum) to 11 min (84 atoms, 45 k-points, cell with vacuum) on 16 vCPUs (AMD EPYC), summing to 31 min.", "r²SCAN+rVV10 single point with band energies, 4 runs (spin-polarised): from 11 s (14 atoms, 24 k-points, bands at 1 k-point) to 5.5 min (84 atoms, 10 k-points, bands at 17 k-points, cell with vacuum) on 16 vCPUs (AMD EPYC), summing to 10 min.", "HSE06 single point with band energies (14 atoms, 24 k-points, bands at 7 k-points, spin-polarised): 80 s on 16 vCPUs (Intel Xeon).", "HSE06 single point, 3 runs (56 atoms, spin-polarised, cell with vacuum): from 9.3 min (4 k-points) to 14 min (6 k-points) on 16 vCPUs, summing to 36 min.", "Together these used 32 vCPU-hours.", "These runs were for 3 cuts of its faces together."]}}